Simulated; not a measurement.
{"series": "Loss of a proton from M(I) with 1 × acetate, at a net charge of 0", "what_changes": "the element M", "about": "These values are gathered from the members' own records, and the series may have further members that aren't given here. A pair of members is compared in the methods that have both. The methods disagree on it if two put it in opposite orders, each by more than any stated margin, and it's otherwise too close to tell if one is within that margin. Signs are counted likewise. A percentage is null where the mean size is within the margin. Agreement between methods doesn't show that they're right.", "quantities": [{"quantity": "pKa, with 12 outer waters", "methods_and_checks": ["Single points in def2-TZVPD and SMD water, with any CCSD(T) in a local approximation (DLPNO) and near its basis limit, on B3LYP-D4's structures and vibrations of the lowest forms that a learned potential proposed, at 25 °C. Any CCSD(T) has ωB97M-V's outer waters. All methods share their arrangements, which scatter by about 6 kJ/mol a solute, so small differences between members may be chance. Against 183 pKa values of complexes and oxoacids that were measured, or follow from measured constants, ωB97M-V's values with 12 outer waters were 1.6 powers of ten off on average (26% of their mean size), with a mean error of −0.3. The other methods' average misses were: PBE0-D3(BJ) 2.2, r²SCAN-D4 2.6, CCSD(T) 2.1 (on 81). Between like-charged cases that differ only in the ion or the ligand, the 1548 changes were off by 55% of their measured mean size, and 90% of the 1221 of a power of ten or more had the right sign. Within one oxidation state, the 563 changes were off by 80% of their measured mean size, and 85% of the 362 of a power of ten or more had the right sign. The check of ωB97M-V, whose marks were 2 powers of ten, 50% and 85%, was missed. "], "members": [{"member": "Cu", "note": "[Cu(C₂H₃O₂)(H₂O)] ⇌ [Cu(C₂H₃O₂)(OH)]⁻ + H⁺.", "ωB97M-V": 7.7, "PBE0-D3(BJ)": 5.8, "r²SCAN-D4": 4.9, "CCSD(T)": 7.3}, {"member": "Ag", "note": "[Ag(C₂H₃O₂)(H₂O)₂] ⇌ [Ag(C₂H₃O₂)(OH)]⁻ + H₂O + H⁺.", "ωB97M-V": 12.4, "PBE0-D3(BJ)": 10.5, "r²SCAN-D4": 9.2, "CCSD(T)": 11.3}, {"member": "Au", "note": "[Au(C₂H₃O₂)(H₂O)] ⇌ [Au(C₂H₃O₂)(OH)]⁻ + H⁺.", "ωB97M-V": 7.4, "PBE0-D3(BJ)": 5.5, "r²SCAN-D4": 5.5, "CCSD(T)": 7.0}], "agreement": {"margin": 0.5, "all methods": {"on_each_member's_sign": {"agree": 3, "disagree": 0}, "on_each_pair's_order": {"agree": 2, "disagree": 0, "too_close_to_tell": 1}}, "PBE0-D3(BJ) against ωB97M-V": {"on_each_member's_sign": {"agree": 3, "disagree": 0}, "on_each_pair's_order": {"agree": 2, "disagree": 0, "too_close_to_tell": 1}, "mean_difference": -1.9, "mean_absolute_difference_as_percent_of_the_mean_size": 20.7, "mean_absolute_difference_in_changes_between_members_as_percent_of_their_mean_size": 0.0}, "r²SCAN-D4 against ωB97M-V": {"on_each_member's_sign": {"agree": 3, "disagree": 0}, "on_each_pair's_order": {"agree": 2, "disagree": 0, "too_close_to_tell": 1}, "mean_difference": -2.63, "mean_absolute_difference_as_percent_of_the_mean_size": 28.7, "mean_absolute_difference_in_changes_between_members_as_percent_of_their_mean_size": 26.0}, "CCSD(T) against ωB97M-V": {"on_each_member's_sign": {"agree": 3, "disagree": 0}, "on_each_pair's_order": {"agree": 2, "disagree": 0, "too_close_to_tell": 1}, "mean_difference": -0.633, "mean_absolute_difference_as_percent_of_the_mean_size": 6.9, "mean_absolute_difference_in_changes_between_members_as_percent_of_their_mean_size": 14.0}}}, {"quantity": "pKa, with no outer waters", "methods_and_checks": ["Single points in def2-TZVPD and SMD water, with any CCSD(T) in a local approximation (DLPNO) and near its basis limit, on B3LYP-D4's structures and vibrations of the lowest forms that a learned potential proposed, at 25 °C. Each species' form was chosen by ωB97M-V, allowing for outer waters, and so needn't be its lowest without them, or in another method. Against 184 pKa values of complexes and oxoacids that were measured, or follow from measured constants, ωB97M-V's values with no outer waters were 3.7 powers of ten off on average (61% of their mean size), with a mean error of −1.6. The other methods' average misses were: PBE0-D3(BJ) 3.7, r²SCAN-D4 3.6, LC-ωPBE-D3(BJ) 3.8, CCSD(T) 4.3 (on 98). Between like-charged cases that differ only in the ion or the ligand, the 1583 changes were off by 91% of their measured mean size, and 87% of the 1256 of a power of ten or more had the right sign. Within one oxidation state, the 564 changes were off by 118% of their measured mean size, and 85% of the 363 of a power of ten or more had the right sign. The check of ωB97M-V, whose marks were 2 powers of ten, 50% and 85%, was missed. "], "members": [{"member": "Cu", "note": "[Cu(C₂H₃O₂)(H₂O)] ⇌ [Cu(C₂H₃O₂)(OH)]⁻ + H⁺.", "ωB97M-V": 7.8, "PBE0-D3(BJ)": 10.0, "r²SCAN-D4": 7.5, "LC-ωPBE-D3(BJ)": 10.0, "CCSD(T)": 9.0}, {"member": "Ag", "note": "[Ag(C₂H₃O₂)(H₂O)₂] ⇌ [Ag(C₂H₃O₂)(OH)]⁻ + H₂O + H⁺.", "ωB97M-V": 9.6, "PBE0-D3(BJ)": 10.9, "r²SCAN-D4": 9.2, "LC-ωPBE-D3(BJ)": 11.4, "CCSD(T)": 10.1}, {"member": "Au", "note": "[Au(C₂H₃O₂)(H₂O)] ⇌ [Au(C₂H₃O₂)(OH)]⁻ + H⁺.", "ωB97M-V": 3.9, "PBE0-D3(BJ)": 5.4, "r²SCAN-D4": 3.5, "LC-ωPBE-D3(BJ)": 6.3, "CCSD(T)": 5.2}], "agreement": {"margin": 0.5, "all methods": {"on_each_member's_sign": {"agree": 3, "disagree": 0}, "on_each_pair's_order": {"agree": 3, "disagree": 0}}, "PBE0-D3(BJ) against ωB97M-V": {"on_each_member's_sign": {"agree": 3, "disagree": 0}, "on_each_pair's_order": {"agree": 3, "disagree": 0}, "mean_difference": 1.67, "mean_absolute_difference_as_percent_of_the_mean_size": 23.5, "mean_absolute_difference_in_changes_between_members_as_percent_of_their_mean_size": 15.8}, "r²SCAN-D4 against ωB97M-V": {"on_each_member's_sign": {"agree": 3, "disagree": 0}, "on_each_pair's_order": {"agree": 3, "disagree": 0}, "mean_difference": -0.367, "mean_absolute_difference_as_percent_of_the_mean_size": 5.2, "mean_absolute_difference_in_changes_between_members_as_percent_of_their_mean_size": 1.8}, "LC-ωPBE-D3(BJ) against ωB97M-V": {"on_each_member's_sign": {"agree": 3, "disagree": 0}, "on_each_pair's_order": {"agree": 3, "disagree": 0}, "mean_difference": 2.13, "mean_absolute_difference_as_percent_of_the_mean_size": 30.0, "mean_absolute_difference_in_changes_between_members_as_percent_of_their_mean_size": 10.5}, "CCSD(T) against ωB97M-V": {"on_each_member's_sign": {"agree": 3, "disagree": 0}, "on_each_pair's_order": {"agree": 3, "disagree": 0}, "mean_difference": 1.0, "mean_absolute_difference_as_percent_of_the_mean_size": 14.1, "mean_absolute_difference_in_changes_between_members_as_percent_of_their_mean_size": 14.0}}}]}